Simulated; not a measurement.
{"formula": "Ba2Be2PuO6", "space_group": "R-3m", "property": "refractive index and optical absorption", "method": {"name": "r²SCAN by independent particles, moved to HSE06's gap, without excitons, local fields, phonons or spin–orbit coupling", "program": "dft", "known_error": "We have no test on magnets, and in our tests on 54 other crystals with direct gaps over 1.2 eV, it missed the refractive index measured below the gap by 3% on average."}, "notes": ["Spin–orbit coupling, which is left out, splits a partly filled f shell, and may change the gap and this spectrum markedly.", "The onsets share the error of HSE06's gap. We have no test on such magnets, and in our tests on four magnetic dioxides of actinides HSE06 missed the measured gap by 0.3 eV on average.", "Coordinates of k are in the reciprocal axes of the conventional cell.", "The remaining notes are on the crystal's structure and ground state.", "A partly filled 5f shell has several states in r²SCAN, and a calculation can end in one that is up to 0.1 eV per atom above the lowest, with another gap and another ranking of the magnetic orders.", "r²SCAN puts the filled 5f levels of plutonium too high and the empty ones too low, so the real gap may be much wider than r²SCAN's, as it was by 1.5 to 2 eV in our tests of three dioxides.", "r²SCAN can choose the wrong magnetic order, or give one to a crystal that really has none."], "caution": "Some of these results are doubtful; see the notes after them.", "structure": {"cell": {"a": 5.631, "c": 17.378}, "sites": [["Ba", "6c", 0, 0, 0.2159], ["Be", "6c", 0, 0, 0.417], ["Pu", "3a", 0, 0, 0], ["O", "18h", 0.1583, 0.8417, 0.5843]], "relaxed_in": "r²SCAN", "starting_structure": "a calculated one from the Alexandria database"}, "values": {"refractive_index_at_long_wavelengths": 1.89, "electronic_permittivity": 3.57, "refractive_index_at_589_nm": 1.93, "refractive_index_at_589_nm_by_polarisation": {"across c": 1.91, "along c": 1.96}, "birefringence_at_long_wavelengths": 0.041, "birefringence_at_589_nm": 0.049, "abbe_number": 29, "onset_of_direct_absorption_at_1_per_μm_eV": 3.1, "onset_above_band_gap_eV": 0.0, "onset_of_direct_absorption_at_10_per_μm_eV": 5.88, "direct_absorption_at_589_nm_per_μm": 0, "efficiency_of_an_ideal_solar_cell_0.5_μm_thick_by_direct_absorption_percent": 2.8}, "ground_state": {"method": "r²SCAN", "program": "dft", "energy_above_hull_meV_per_atom": 46, "magnetic_order": "ferromagnetic"}, "notes_on_the_results": {"notes": ["Every transition is moved up by 1.84 eV, which makes the least direct gap 3.10 eV, as in HSE06. That is also its band gap.", "The transition across r²SCAN's least direct gap, at the zone-boundary point k = (0.5, 0, 0.5), is forbidden or nearly so: its Kane energy 2|p|²/m is under 0.01 eV. No transition at that point up to 3.0 eV higher has a mean Kane energy of 1 eV.", "Up to 10 eV, the mean ε₂, smoothed by 0.1 eV, has a peak of 0.27 at 4.0 eV.", "Sunlight (AM1.5G) offers 1.4 mA/cm² above the band gap of 3.10 eV, of which a film 500 nm thick on a mirror, with no reflection at its front, absorbs 1.1. With only the radiative loss of a perfect absorber with that gap, a film's efficiency would be 2.8%. That is as uncertain as the absorption near the edge.", "The shift exceeds the gap that it corrects, so the strength of the absorption near the edge is uncertain. Where that absorption is strong, the index is uncertain too, even at long wavelengths. In a magnet one shift for all transitions is crude, and those within an ion's own shell, which colour many such crystals, are missing. With Pu, spin–orbit coupling could lower the edge by anything from almost nothing to about 1.2 eV, and no value from this spectrum is corrected for that. If p, d or f levels of Pu form a band edge, spin–orbit coupling mixes them, which can brighten a weak or forbidden transition, though not one that parity forbids. r²SCAN misplaces the f levels of Pu, so the transitions from or to them are unreliable.", "The remaining notes are on the crystal's structure and ground state.", "The ground state's moments on plutonium are the spins alone, without the orbital moments that spin–orbit coupling brings. The real moments on plutonium, and their order, may be quite different, or they may vanish."]}, "run_times": {"this_property": ["HSE06 single point with band energies, 2 runs (11 atoms, 4×4×4 k-mesh, bands at 1 k-point, spin-polarised): 51 to 74 s each on 16 vCPUs (Intel Xeon).", "PBEsol+U single point, 2 runs (11 atoms, 16 k-points, spin-polarised): 4 to 5 s each on 4 vCPUs (Intel Xeon).", "PBEsol+U search for the lowest filling of the orbitals (11 atoms, 16 k-points, spin-polarised, light settings): 14 s on 4 vCPUs (Intel Xeon).", "r²SCAN single point with independent-particle optics (11 atoms, 400 k-points, 57 empty bands, k·p interpolation between the k-points, spin-polarised): 13 min on 4 vCPUs (Intel Xeon).", "r²SCAN single point with independent-particle optics (11 atoms, 400 k-points, 1 k-point for the optics, 37 empty bands, spin-polarised): 19 s on 16 vCPUs (Intel Xeon).", "Together these used 92 vCPU-minutes."]}}